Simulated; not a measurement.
{"formula": "Rb8O3F2", "space_group": "C2/m", "property": "band gap", "method": {"name": "HSE06, without phonons or spin–orbit coupling, but for the values that name the coupling", "program": "dft", "known_error": "In our tests on 150 semiconductors to which it gave 1 to 4 eV, HSE06 missed the measured gap by 0.3 eV on average, and was up to about 1 eV too narrow in ionic ones."}, "notes": ["Coordinates of k are in the reciprocal axes of the conventional cell."], "values": {"band_gap_eV": 1.91, "gap_type": "indirect, but nearly direct", "valence_top_at": "zone-boundary point k = (0.5, 0.5, 0)", "conduction_bottom_at": "Γ", "least_direct_gap_eV": 1.93, "least_direct_gap_at": "Γ", "band_gap_with_spin_orbit_eV": 1.91}, "structure": {"cell": {"a": 13.914, "b": 8.065, "c": 6.883, "beta": 109.58}, "sites": [["Rb", "4i", 0.1076, 0, 0.4177], ["Rb", "4i", 0.3888, 0, 0.5849], ["Rb", "8j", 0.1197, 0.2219, 0.8976], ["O", "2a", 0, 0, 0], ["O", "4h", 0, 0.2609, 0.5], ["F", "4i", 0.2739, 0, 0.8589]], "relaxed_in": "r²SCAN+rVV10", "starting_structure": "a calculated one from the Alexandria database"}, "ground_state": {"method": "r²SCAN+rVV10", "program": "dft", "energy_above_hull_meV_per_atom": 70, "band_gap_eV": 0.96, "magnetic_order": "none"}, "notes_on_the_results": {"notes": ["Spin–orbit coupling doesn't change the gap in r²SCAN on this structure, and so is taken not to change HSE06's."]}, "run_times": {"this_property": ["HSE06 single point with band energies (13 atoms, 48 k-points, bands at 4 k-points): 31 s on 16 vCPUs (Intel Xeon).", "r²SCAN single point, 2 runs (13 atoms): 14 s (30 k-points) and 33 s (120 k-points) on 4 vCPUs (Intel Xeon).", "r²SCAN single point with band energies (13 atoms, 30 k-points, bands at 62 k-points): 11 s on 16 vCPUs (Intel Xeon).", "r²SCAN single point with band energies (13 atoms, 30 k-points, bands at 27 k-points): 24 s on 4 vCPUs (Intel Xeon).", "r²SCAN+SOC single point with band energies (13 atoms, 30 k-points, with a search for the band edges over many further k-points): 23 s on 16 vCPUs (Intel Xeon).", "Together these used 22 vCPU-minutes.", "Of these, the runs added for a study of the band edges with spin–orbit coupling (methods run: r²SCAN, r²SCAN+SOC) used 14 vCPU-minutes.", "A calculation may also rest on runs that weren't added for it."]}}